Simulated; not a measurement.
{"formula": "BaSn3S4", "space_group": "Pm", "property": "spin–orbit splittings at the band edges", "method": {"name": "r²SCAN with spin–orbit coupling", "program": "dft", "known_error": "In our tests on 11 semiconductors with no atom heavier than tellurium, r²SCAN's split-off energies were typically 5% under the measured ones (in Carrier and Wei, arXiv:cond-mat/0403409), while its gaps are usually too narrow, and its spin splittings have had only one test against measurement (Sakano et al., arXiv:1205.3005)."}, "notes": ["The bands, and so the gap, were made self-consistent with spin–orbit coupling, with no atom moved.", "Coordinates of k are in the reciprocal axes of the conventional cell."], "caution": "The crystal's structure or ground state is in some doubt; see the notes after the results.", "values": {"r²SCAN_gap_without_the_coupling_eV": 1.03, "r²SCAN_gap_with_the_coupling_eV": 0.98, "valence_top_at": "near k = (0.5, 0, −0.05)", "conduction_bottom_at": "near k = (0.47, 0, −0.25)", "valence_spin_splitting_meV": 4, "valence_spin_splitting_coefficient_α_eV_Å": 0.22, "conduction_spin_splitting_meV": 54}, "structure": {"cell": {"a": 4.485, "b": 4.088, "c": 11.506, "beta": 91.36}, "sites": [["Ba", "1a", 0, 0, 0], ["Sn", "1a", 0.2114, 0, 0.5109], ["Sn", "1b", 0.5421, 0.5, 0.7192], ["Sn", "1b", 0.7378, 0.5, 0.2432], ["S", "1a", 0.3734, 0, 0.2508], ["S", "1a", 0.92, 0, 0.7242], ["S", "1b", 0.4952, 0.5, 0.9392], ["S", "1b", 0.8496, 0.5, 0.4585]], "relaxed_in": "r²SCAN+rVV10", "starting_structure": "a calculated one from the Materials Project"}, "ground_state": {"method": "r²SCAN+rVV10", "program": "dft", "energy_above_hull_meV_per_atom": 43, "magnetic_order": "none"}, "notes_on_the_results": {"notes": ["Without the coupling, neither edge is a threefold level that lies clear of the other bands, so no split-off energy is given.", "Spins at the valence edge: the band's two branches lie 4.3 meV apart. The edge lies 0.026 Å⁻¹ from the zone-boundary point k = (0.5, 0, 0), where time reversal makes them meet, and 1.1 meV higher than the band there. Near that point they part by 2αk, with a linear coefficient α of 0.22 eV Å roughly across [1 0 1] and next to nothing along it. The edge's offset is partly in a direction with less splitting, and parts the levels only as 0.010 Å⁻¹ would at the largest α. The spins circle round the point at right angles to k, in Rashba's pattern. Their component along any one axis makes up at most 57% of their squared length, with each direction of k weighted by its splitting squared. Rashba's pattern makes up 98% of the spins' squared length, with the same weights.", "Spins at the conduction edge: the band's two branches lie 54 meV apart. The edge lies 0.140 Å⁻¹ from the zone-boundary point k = (0.5, 0, −0.5), where time reversal makes them meet, and 32 meV lower than the band there. The mean of the two branches is lower at the edge too, and without the coupling the edge already lies 0.14 Å⁻¹ from that point. So it has been moved by something besides the splitting, and no linear coefficient describes it. Close to that point the band's branches part by 2αk, with α of 0.31 eV Å roughly along [1 0 1], 0.17 along [0 1 0], and next to nothing at right angles to both, which doesn't count as the edge's.", "The remaining notes are on the crystal's structure and ground state.", "At its size, the gap in r²SCAN+rVV10 is typically 20 to 40% too narrow, by our tests, and can be under half the real one."]}, "run_times": {"this_property": ["r²SCAN single point (8 atoms, 50 k-points): 8 s on 4 vCPUs (Intel Xeon 6975P-C).", "r²SCAN single point (8 atoms, 196 k-points): 3 s on one H100 GPU.", "r²SCAN single point with band energies, 2 runs (8 atoms, 50 k-points): 4 s (bands at 43 k-points) and 11 s (bands at 112 k-points) on 16 vCPUs.", "r²SCAN single point with band energies (8 atoms, 50 k-points, bands at 22 k-points): 15 s on 4 vCPUs (Intel Xeon Platinum 8488C).", "r²SCAN+SOC single point with band energies (8 atoms, 50 k-points, with a search for the band edges over many further k-points): 38 s on 16 vCPUs (AMD EPYC).", "Together these used 16 vCPU-minutes and 3 s of an H100."]}}